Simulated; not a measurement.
{"formula": "SmOs4B4", "space_group": "P4_2/n", "property": "surface energy and work function", "of": {"face": "(0 0 1)", "termination": "Os2B2, with Sm at 0.45 Å beneath it as cut"}, "method": {"name": "r²SCAN on a slab", "program": "our DFT code", "known_error": "In our r²SCAN tests, work functions were 0.2 eV too low on average and up to 0.7 (37 faces of 16 crystals), and five elements' mean surface energies within 21% of measurement; compounds' are untested."}, "notes": ["The surface stress is rough: in our test on one face of a metal, it went from 0.8 to 1.9 N/m with the mesh and the thickness.", "The cut breaks 17.5 Os–Os (2.78 to 2.89 Å), 14.0 Os–B (2.17 to 2.18 Å), 7.0 Sm–B (2.91 Å), 7.0 Sm–Os (3.20 Å) and 3.5 B–B (1.77 Å) bonds per nm², besides 7.0 Sm–B (3.46 Å) contacts, for the two new faces together.", "The slab is bare and stoichiometric. A learned potential (PET-OMat) chose its cut and starting positions, from which r²SCAN relaxed it. A reconstruction may have been missed, and no other thickness was tried.", "The values leave out spin–orbit coupling.", "The remaining notes are on the crystal's structure and ground state.", "Sm is calculated as trivalent, with its 4f electrons held in the core, so their moment and levels are left out. Its PAW file is pslibrary's, regenerated with an added f projector that was set by agreement with VASP.", "The ground state's values with spin–orbit coupling are our DFT code's without it, plus the changes that VASP finds in r²SCAN, since our DFT code can't add it with our PAW files that hold 4f electrons in the core."], "values": {"surface_energy_J_per_m2": 3.05, "work_function_eV": 4.42, "tensile_surface_stress_averaged_over_directions_N_per_m": 2.6, "outer_atoms_move_out_from_slab_middle_A": {"B": -0.16, "Os": -0.16}}, "structure": {"origin_choice": 2, "cell": {"a": 7.559, "c": 3.991}, "sites": [["Sm", "2a", 0.25, 0.25, 0.25], ["Os", "8g", 0.1042, 0.6432, 0.1372], ["B", "8g", 0.0312, 0.914, 0.1391]], "relaxed_in": "r²SCAN", "starting_structure": "a calculated one from the Materials Project", "slab": {"atoms": 54, "thickness_A": 12.0, "surface_cell": {"a": 7.56, "b": 7.56, "gamma": 90.0}}}, "ground_state": {"method": "r²SCAN", "program": "our DFT code", "energy_above_hull_meV_per_atom": 0, "magnetic_order_without_4f_moments": "none"}, "run_times": {"this_property": ["The learned potential PET-OMat, first guess at the structure, which DFT may not use (18 atoms): 10 s on 4 vCPUs (AMD EPYC).", "The learned potential PET-OMat, screening and relaxations of candidate slabs, 3 runs (at most 112 atoms): from 94 s (1 face) to 7.2 min (13 faces) on 16 vCPUs (AMD EPYC), summing to 11 min.", "Our DFT code, r²SCAN relaxation in a fixed cell, 5 runs (cell with vacuum): from 52 s (36 atoms, 50 k-points, 6 steps) to 5.1 min (72 atoms, 25 k-points, 8 steps) on 16 vCPUs, summing to 11 min.", "Our DFT code, r²SCAN single point, 10 runs: from 18 s (18 atoms, 1,088 k-points) to 2.4 min (36 atoms, 504 k-points) on 16 vCPUs, summing to 12 min.", "Together these used 9.0 vCPU-hours.", "These runs were for 5 cuts of its faces together."]}}